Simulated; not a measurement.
{"formula": "Rb2YBiSe4", "space_group": "P2/m", "property": "relaxed structure and formation energy", "method": {"name": "r²SCAN+rVV10", "program": "our DFT code"}, "notes": ["A learned potential took the relaxation's first steps, and DFT finished it. No distortion of lower symmetry was looked for, except any that an order of spins or orbitals brings, so the crystal may be unstable against one.", "The values with spin–orbit coupling rest on a further run, with no atom moved. All the others leave it out. In our tests on four compounds of Pb, formation energies lay 0.12 eV per atom below measured enthalpies on average without the coupling, and 0.03 below with it.", "The hull is built from a list of measured and predicted phases of these elements, in the same method. Most of those were relaxed by a learned potential and then loosely by DFT, which in a few left the potential's cell as it was.", "In our tests the cohesive energies of 22 transition metals missed by 0.4 eV per atom on average, and a compound carries its elements' errors in proportion.", "Without spin–orbit coupling, which lowers free atoms of Tl, Pb, Bi and Po, the cohesive energy is too high.", "A label such as Rb1 counts that element's sites, in the structure's order.", "The formation energy is relative to bcc Rb, hcp Y (ferromagnetic in r²SCAN+rVV10, unlike the real metal; the moments lower that metal by about 40 meV per Y atom), rhombohedral Bi and trigonal Se.", "Our list of phases has no other structure of this formula, so none was compared.", "Without spin–orbit coupling, the gap in r²SCAN+rVV10 of a compound of Pb, Bi or Po can be far wider than the real one, as it is in PbTe and Bi₂Te₃.", "With spin–orbit coupling a gap in r²SCAN+rVV10 is usually too narrow, so it needn't be nearer the real one than the gap without."], "values": {"formation_energy_eV_per_atom": -1.48, "energy_above_hull_meV_per_atom": 0, "cohesive_energy_eV_per_atom": 3.9, "band_gap_eV": 2.15, "gap_is_direct": false, "least_direct_gap_eV": 2.26, "density_g_per_cm3": 5.27, "volume_Å3_per_atom": 30.92, "magnetic_order": "none", "formation_energy_with_spin_orbit_eV_per_atom": -1.44, "band_gap_with_spin_orbit_eV": 1.66, "least_direct_gap_with_spin_orbit_eV": 1.72, "dimensions_of_bonding": 3, "is_polar": false, "nearest_neighbours_Å": {"Y–Se": 2.89, "Bi–Se": 2.95, "Rb–Se": 3.38}, "neighbours": {"Rb1": "6 Se at 3.38 Å [RbSe₆ octahedron, angles 76 to 104°]", "Rb2": "6 Se at 3.43 Å [RbSe₆ octahedron, angles 76 to 104°]", "Y": "6 Se (2 at 2.89 and 4 at 2.90 Å) [YSe₆ octahedron, angles 86 to 94°]", "Bi": "6 Se at 2.95 Å [BiSe₆ octahedron, angles 85 to 95°]", "Se1": "2 Y at 2.90 Å, 1 Bi at 2.95 Å and 3 Rb (1 at 3.38 and 2 at 3.43 Å)", "Se2": "1 Y at 2.89 Å, 2 Bi at 2.95 Å and 3 Rb (2 at 3.38 and 1 at 3.43 Å)"}, "lowest_mixture_of_other_formulas": [{"formula": "RbBiSe2", "space_group": "R-3m", "share_of_atoms": 0.5, "formation_energy_eV_per_atom": -0.917, "structure_is_by_analogy": true}, {"formula": "RbYSe2", "space_group": "R-3m", "share_of_atoms": 0.5, "formation_energy_eV_per_atom": -2.043, "structure_is_by_analogy": true}], "energy_above_that_mixture_meV_per_atom": 0}, "structure": {"cell": {"a": 7.389, "b": 4.238, "c": 8.263, "beta": 107.09}, "sites": [["Rb", "1a", 0, 0, 0], ["Rb", "1e", 0.5, 0.5, 0], ["Y", "1f", 0, 0.5, 0.5], ["Bi", "1g", 0.5, 0, 0.5], ["Se", "2m", 0.227, 0, 0.6991], ["Se", "2n", 0.259, 0.5, 0.2973]], "relaxed_in": "r²SCAN+rVV10", "before_relaxation": {"source": "a calculated one from the Alexandria database", "space_group": "P2/m", "cell": {"a": 7.477, "b": 4.298, "c": 8.368, "beta": 107.11}, "sites": [["Rb", "1a", 0, 0, 0], ["Rb", "1e", 0.5, 0.5, 0], ["Y", "1f", 0, 0.5, 0.5], ["Bi", "1g", 0.5, 0, 0.5], ["Se", "2m", 0.2258, 0, 0.6968], ["Se", "2n", 0.2594, 0.5, 0.2997]]}}, "repeats": [{"of": "relaxation and ground state", "report": ["VASP relaxed Rb₂YBiSe₄ again in r²SCAN+rVV10, from our DFT code's structure but with its own starting spins, with VASP's own PAW files and energies of the elements. Our DFT code's values are in brackets.", "It has space group P2/m, with a = 7.397 Å (7.389 Å), b = 4.240 Å (4.238 Å), c = 8.271 Å (8.263 Å), β = 107.10° (107.09°), and no atom shifted by more than 0.002 Å within the cell.", "Formation energy: −1.477 eV per atom (−1.480).", "Volume: 30.99 Å³ per atom (30.92).", "Gap: 2.14 eV (2.15)."], "run_times": {"this_calculation": ["The learned potential PET-OMat, finite-difference Hessian to precondition DFT's relaxation (8 atoms): 8 s on 4 vCPUs (AMD EPYC)."]}}], "notes_on_the_results": {"notes": ["Through its 6 Se, Y shares edges with 2 Y and 4 Bi. Through its 6 Se, Bi shares edges with 4 Y and 2 Bi. That count leaves out Rb.", "No moments survive from a start with parallel spins.", "The band gap is indirect, from the zone-boundary point k = (0, 0.5, 0.5) to the zone-boundary point k = (0, 0, 0.5). The least direct gap lies at the zone-boundary point k = (0.5, 0, 0). Here k is in the reciprocal axes of the conventional cell."], "on_the_method": {"known_error": "On compounds with a large volume per atom in our tests, it missed measured formation enthalpies by 0.06 eV per atom and volumes by 1.7% on average. Its competing phases and elements may have used any of our builds. Put on one zero, their energies agreed within 0.13 meV per atom in nine of ten, but about one magnetic run in fifty ended in another state."}}, "run_times": {"relaxation_and_ground_state": ["The learned potential PET-MAD, first guess at the structure, which DFT may not use (8 atoms): 10 s on 4 vCPUs (Intel Xeon).", "Our DFT code, r²SCAN+rVV10 single point, 3 runs (8 atoms): from 6 s (32 k-points) to 18 s (168 k-points) on 4 vCPUs (AMD EPYC), summing to 35 s.", "Our DFT code, r²SCAN+rVV10 relaxation (8 atoms, 36 k-points, 5 steps): 16 s on 4 vCPUs (AMD EPYC).", "Our DFT code, r²SCAN+rVV10 single point with band energies (8 atoms, 36 k-points, bands at 102 k-points): 9 s on 16 vCPUs (Intel Xeon).", "Our DFT code, r²SCAN+rVV10 single point with band energies (8 atoms, 36 k-points, bands at 49 k-points): 13 s on 4 vCPUs (AMD EPYC).", "Our DFT code, r²SCAN+rVV10+SOC single point with band energies, 2 runs (8 atoms, 32 k-points): 8 s (bands at 11 k-points) and 18 s (with a search for the band edges over many further k-points) on 16 vCPUs.", "Together these used 14 vCPU-minutes."]}}